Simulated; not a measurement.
{"formula": "PbO", "space_group": "P4/nmm", "property": "point defect", "of": {"defect": "interstitial O"}, "method": {"name": "r²SCAN+rVV10 supercell at one k-point, searched from several starting structures in PBEsol, corrected for its size, and set against HSE06's band edges, with the energies of the states that are stable or nearly so from a larger supercell of 100 atoms", "program": "VASP 6.6.1, with our DFT code for the band edges and the permittivity, and pydefect 0.10.1 for the correction", "known_error": "This sort of defect wasn't checked systematically, but donors' levels deeper than 0.1 eV were 0.4 eV from measured ones on average, and anion vacancies' 0.6 eV; formation energies were 0.5 eV off for Schottky and Frenkel pairs, nearly all in halides, and a like calculation of neutral oxygen vacancies was 0.8 eV off; those tests had no larger supercell."}, "notes": ["Charges from 0 to −2 were calculated, in a supercell of 48 atoms whose images lie 10.2 Å apart. There, at one mean-value k-point, away from Γ, VASP relaxed nine defect structures with PBEsol, and then, with r²SCAN+rVV10, the best at each charge that the defect held. A relaxation stops, often at its first step in the second functional, once it is predicted to gain under 4 meV more in the first or 8 meV in the second, and that gain is counted. One that runs out of steps may have up to 50 meV left. The size correction (after Kumagai and Oba) uses a static permittivity of 8.5 to 19.5 by axis.", "Only the nearest neighbours are listed, so longer bonds may be left out.", "The remaining notes are on the crystal's structure and ground state.", "The gap in r²SCAN+rVV10 is typically 20 to 30% too narrow, by our tests."], "caution": "Some of these results are doubtful; see the notes after them.", "structure": {"origin_choice": 2, "cell": {"a": 3.979, "c": 5.012}, "sites": [["Pb", "2c", 0.25, 0.25, 0.2363], ["O", "2a", 0.75, 0.25, 0]], "relaxed_in": "r²SCAN+rVV10", "starting_structure": "a measured one from the Crystallography Open Database"}, "values": {"host_band_gap_eV": 1.89, "stable_charges": [0, -2], "further_charges_may_be_stable": true, "transition_levels": [{"charges": "0/-2", "above_valence_band_eV": 1.31, "below_conduction_band_eV": 0.58}], "formation_energy_with_fermi_level_at_valence_band_top_eV": {"0": 0.87, "-2": 3.5}, "formation_energy_with_fermi_level_in_mid_gap_eV": 0.87, "growth_for_these_energies": {"favours_the_defect": "most", "chemical_potentials_from_elements_at_0_K_eV": {"O": -1.1}, "in_equilibrium_with": ["O₂ gas at 1000 K and 1 bar"]}, "opposite_growth": {"chemical_potentials_from_elements_at_0_K_eV": {"O": -2.54}, "in_equilibrium_with": ["elemental Pb"], "adds_to_formation_energy_eV": 1.44}}, "ground_state": {"method": "r²SCAN+rVV10", "program": "our DFT code", "energy_above_hull_meV_per_atom": 0, "magnetic_order": "none"}, "notes_on_the_results": {"notes": ["Aligned by the mean electrostatic potential, HSE06's valence-band top lies 0.26 eV below r²SCAN+rVV10's, and its conduction-band bottom 0.13 eV above r²SCAN+rVV10's, whose gap is 1.50 eV with the supercell's settings. These values leave out spin–orbit coupling, which narrows the ground state's gap by 0.05 eV. Unless it is said below, a deep level stays put while those edges move, so its depth changes by that edge's shift.", "With r²SCAN+rVV10, VASP also relaxed the states that are stable or nearly so in a larger supercell, of 100 atoms whose images lie 12.9 Å apart, and corrected them likewise. That changed their energies by +0.02 eV at 0, −0.03 eV at −1, −0.10 eV at −1 with the hole trapped and +0.04 eV at −2. The results include those changes, while the structures, the relaxation that follows a capture and any other state's energy are the first cell's. Counting from the valence-band top, the first cell alone gave (0/−2) at 1.31 eV.", "The level (0/−2) takes more than one electron at once, but there the charge −1 lies 0.04 eV higher with its hole self-trapped (and its self-interaction taken out), so near that a negative U isn't shown.", "At a charge of −2, it has 4 Pb at 2.36 Å and 2 O at 2.77 Å. At a charge of 0, it has 1 Pb at 2.02 Å.", "From its element at 0 K, whatever else that would form, it costs 1.10 eV less.", "The following capture's numbers are only for information, and aren't settled, since one of its two states is never stable. At a charge of −1 the defect can capture an electron from the conduction-band bottom, which frees 0.61 eV. The atoms then move, by 10.6 amu^½ Å in mass-weighted distance, and give 0.92 eV to phonons, which is more than that, so it gives off no light. Of that relaxation, 0.26 eV is the correction for the cell's size, mostly for the ions' polarisation beyond it. The motion and its forces are only those within the cell. By the forces that set off that motion, the phonons' mean energy is 39 meV, and so the Huang–Rhys factor is 23. The two states' parabolas cross 0.03 eV up, which is the classical barrier to capture without light. Any error in HSE06's gap passes into these energies. This capture is at the level (−1/−2), 1.28 eV above the valence-band top and 0.61 eV below the conduction-band bottom. That isn't among the levels above, since the state at a charge of −1 misses being stable by 0.04 eV where it comes nearest. In that state the hole traps itself. 27% of its orbital is on one O, with 25% on one Pb and 23% in all on two more O, up to 4.4 Å away. The first O's 4 bonds to Pb, of 2.36 Å, change by between −0.18 and +1.05 Å. The O moves 1.14 Å relative to those neighbours. Of the atoms that hold it, two O close from 5.01 to 4.40 Å.", "No run was made at a positive charge, since the search stops where PBEsol shows no level of the defect's own for more holes, so such a state isn't ruled out.", "With the Fermi level at the valence-band top, the formation energy is 2.22 eV at a charge of −1. By these runs that charge is never stable.", "O₂ is taken as no richer than at 1000 K and 1 bar, and all else is at 0 K. With the Fermi level less than 0.14 eV below the conduction-band bottom its energy is below zero, so it would form until it had pushed the Fermi level back."]}, "run_times": {"this_property": ["Our DFT code, r²SCAN single point, 2 runs (4 atoms): 4 s (108 k-points) and 4 s (490 k-points) on 4 vCPUs (Intel Xeon).", "Our DFT code, r²SCAN single point with band energies, 3 runs (4 atoms): from 3 s (108 k-points, bands at 89 k-points) to 5 s (216 k-points, bands at 4 k-points) on 4 vCPUs, summing to 12 s.", "Our DFT code, HSE06 single point with band energies (4 atoms, 108 k-points, bands at 1 k-point): 11 s on 16 vCPUs (AMD EPYC).", "Our DFT code, r²SCAN DFPT Γ-point phonons, permittivity and Born charges with their ground state (4 atoms, 192 k-points, further k-points of its own for the field's response): 22 s on 4 vCPUs (AMD EPYC).", "pydefect, finite-size charge corrections, 15 runs: 2 to 5 s each on 4 vCPUs (AMD EPYC), summing to 50 s.", "Its runs, timed or not, include those on the perfect crystal, and any on an element, but not those behind its hull of competing phases."]}}